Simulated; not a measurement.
{"material": "amorphous SiO₂/largely crystalline HfO₂ with an oxide layer of 50% Dy and 50% Ga", "family": "dipole layers between amorphous silica and largely crystalline hafnia", "design": {"dopant": "Ga", "codopant": "Dy", "share": 50}, "added_cations_1e14_per_cm2": {"Dy": 3.63, "Ga": 3.63}, "method": "Learned potentials made this structure. NEP89 quenched the two films, and PET-MAD relaxed them, and then, with every mass set to 25 u, melted the middle of the stack at 5000 K, held it at 3200 K for 4.5 ps, cooled it to 1400 K in 9 ps and then to 100 K, and relaxed it. r²SCAN in our DFT code at 500 eV (PAW, Γ point, dipole correction) then relaxed it for up to 12 steps, towards 0.12 eV/Å. Atoms tagged 0 stayed where the potentials put them, and those tagged 2 moved as one body. The undoped stacks' and crystalline oxides' values were calculated beforehand in our DFT code, with the same PAW files. A threshold shift is the vacuum step of a blank, which is the same stack with a layer of HfO₂, less this stack's. The learned potential is poor for open 4f shells, so it melted Y in place of Dy, and only the DFT relaxation tells the two apart. There Dy is trivalent, with its 4f electrons held in the core, so their levels are left out of the gap.", "check_against_measurements": "This method missed its check: for six elements, differences between mean shifts were 0.32 V off, where 0.25 was allowed and predicting no change gives 0.44. That supports a large change's direction, and not its size. The other quantities are unchecked. Measured with Dy alone, in other stacks: about −0.25 V from a 1 nm cap, of which an unknown share reached the interface (Van Elshocht et al., Journal of Vacuum Science and Technology B 27, 209, 2009). No measured shift was compared for Ga.", "limits": "There is no silicon channel, gate metal or fixed charge, and the layer was put at the interface by hand. The potentials have no explicit long-range electrostatics. PET-MAD's energies favour large dipoles more than r²SCAN's do, so it probably exaggerates differences between layers. The slab's free faces can set its gap. The melt's height is fixed by an assumed volume for each oxide, which the added thickness mostly repeats.", "note": "This is one small glass. Its step scatters from glass to glass by 0.6 to 1.2 V, depending on the layer, so only the mean of many is a prediction. A state's shares are as our DFT code divides it among the atoms, and another division would give other shares.", "caution": "Some of these results are doubtful; see the notes after them.", "zero_of_the_shifts": "The blank only adds HfO₂ to HfO₂, which should shift nothing, yet its vacuum step lies 0.26 ± 0.05 V from that of the stack with no layer, for an unknown cause. So the zero of these shifts is unsure by about that much, and those from the blank were mostly more negative than the measured ones. This layer's mean shift is negative from the blank and positive from the stack with no layer, so the calculation doesn't show which way it moves a threshold.", "threshold_shift_of_all_cells_V": {"mean": -0.204, "standard_error": 0.069, "cells": 127, "mean_from_the_stack_with_no_layer": 0.061}, "r2SCAN": {"vacuum_step_hafnia_less_silica_eV": 0.04, "slab_gap_eV": 3.958, "highest_filled_state_shares": {"Si": 0.0, "O": 0.95, "Hf": 0.05, "Dy": 0.0, "Ga": 0.0}, "lowest_empty_state_shares": {"Si": 0.26, "O": 0.66, "Hf": 0.03, "Dy": 0.03, "Ga": 0.01}, "threshold_shift_V": -1.281, "largest_force_left_eV_per_angstrom": 0.101, "dopants": {"Dy": {"effective_coordination_number": 5.41, "oxygen_bond_angstrom": 2.272, "share_of_its_oxygens_on_Si": 0.58, "share_of_its_oxygens_on_Hf": 0.63}, "Ga": {"effective_coordination_number": 3.93, "oxygen_bond_angstrom": 1.857, "share_of_its_oxygens_on_Si": 0.2, "share_of_its_oxygens_on_Hf": 0.8}}, "Si_O_Si_bridges": 39, "oxygens_on_one_Si": 17, "O_O_bonds": 0}, "structure_from_the_learned_potentials": {"cell_angstrom": [10.5, 10.5, 29.0], "elements": "Si Si O O O O Si Si O Si Si Si O O Si O O O O O Si Si Si O Si Si O O Si Si O Si O O O O O Si Si O O O O O O O O O O O Si O Si O O O Si O O O Si O O O O O O O O Si Si O O O O O Hf Hf Hf O O O Hf O O O O O Hf O Hf O Hf O O O O Hf O O Hf O Hf Hf Hf O O Hf Hf O Hf O O O O O Hf O O O O O Hf Hf Hf O Hf O Hf O O O O O O Hf O O O O O Hf O Hf O O O Dy O Ga Dy O Dy Ga Dy O Ga O O O O Ga O O", "tags": "11101110100010000010101010011111000100001110011001001010010111100110010111211111121212222121212112221222111211222212111221212112221111222222112111111111111111111111", "positions_angstrom": [[0.078, 10.33, 10.997], [8.329, 0.845, 9.261], [1.859, 5.718, 9.692], [2.651, 1.291, 7.278], [4.12, 0.963, 15.584], [8.444, 8.167, 18.843], [3.422, 8.166, 12.728], [8.625, 1.405, 6.168], [8.859, 5.843, 11.387], [2.862, 2.906, 7.208], [1.826, 6.92, 8.561], [10.411, 3.842, 6.119], [6.235, 5.925, 10.826], [6.499, 3.457, 7.442], [7.624, 4.631, 7.486], [4.256, 3.054, 6.287], [7.015, 5.874, 6.662], [8.949, 10.359, 5.746], [3.879, 8.676, 14.205], [7.37, 8.236, 5.62], [5.031, 1.93, 16.522], [3.783, 0.12, 7.315], [2.763, 4.342, 10.018], [3.461, 9.398, 6.284], [7.717, 6.063, 10.277], [7.291, 8.768, 8.826], [8.755, 1.414, 7.812], [7.554, 0.819, 13.078], [1.757, 3.827, 12.595], [8.344, 1.784, 12.122], [4.048, 3.186, 16.986], [5.02, 5.569, 11.776], [2.096, 7.242, 5.415], [6.136, 8.044, 7.936], [7.091, 1.838, 5.682], [5.639, 4.827, 13.071], [9.135, 4.276, 7.031], [0.604, 6.722, 5.902], [6.324, 7.329, 6.473], [3.176, 3.6, 8.667], [1.34, 0.074, 14.094], [10.252, 8.983, 11.71], [9.66, 0.066, 9.715], [7.843, 4.937, 9.05], [9.776, 2.42, 5.537], [7.738, 7.704, 9.962], [1.616, 0.104, 10.508], [1.421, 3.504, 6.702], [3.222, 7.095, 7.738], [8.01, 1.824, 10.517], [3.409, 7.758, 6.26], [8.639, 8.682, 7.867], [6.099, 5.57, 14.425], [4.869, 7.239, 5.751], [1.867, 7.749, 12.9], [10.0, 7.893, 5.637], [8.78, 8.806, 6.219], [3.562, 9.127, 11.365], [7.026, 10.352, 9.074], [8.7, 3.224, 12.673], [0.326, 1.252, 13.669], [6.231, 7.226, 14.449], [1.952, 3.39, 11.021], [5.224, 0.85, 7.091], [3.758, 9.966, 8.776], [1.239, 2.506, 13.358], [4.094, 4.71, 10.796], [0.204, 5.249, 5.282], [0.657, 6.54, 7.52], [2.746, 9.522, 10.026], [5.748, 2.313, 6.57], [1.736, 8.244, 9.526], [6.666, 4.246, 18.2], [3.798, 8.264, 17.702], [7.947, 2.459, 23.713], [8.204, 0.549, 17.665], [7.568, 6.121, 18.235], [5.175, 4.251, 19.607], [4.93, 7.748, 19.423], [3.824, 5.871, 19.21], [1.692, 9.678, 16.516], [2.698, 5.963, 23.706], [10.191, 7.593, 19.622], [10.389, 2.461, 23.656], [3.786, 2.756, 19.703], [7.949, 5.957, 23.708], [2.691, 9.462, 23.71], [10.343, 7.714, 21.699], [9.094, 7.71, 23.285], [9.701, 6.915, 13.851], [6.507, 9.458, 22.185], [1.1, 2.68, 19.888], [9.095, 0.708, 23.288], [2.885, 0.723, 18.41], [7.62, 4.205, 21.896], [5.972, 7.225, 17.723], [1.004, 5.89, 20.111], [3.841, 0.71, 23.286], [5.093, 0.708, 21.701], [7.622, 0.706, 21.9], [2.343, 2.664, 18.332], [5.094, 7.708, 21.699], [3.841, 7.711, 23.283], [3.844, 4.21, 23.287], [10.045, 3.935, 19.597], [6.524, 2.215, 15.966], [1.094, 7.496, 18.104], [1.258, 5.963, 22.18], [4.487, 7.585, 15.861], [0.106, 4.406, 15.07], [6.507, 5.957, 22.184], [7.621, 7.71, 21.897], [5.093, 4.209, 21.702], [10.345, 0.71, 21.7], [9.352, 9.216, 15.09], [10.39, 5.962, 23.653], [8.172, 7.626, 15.158], [3.669, 9.353, 19.95], [6.192, 2.383, 20.047], [2.371, 7.714, 21.891], [2.372, 0.713, 21.894], [6.158, 9.542, 19.561], [6.506, 2.456, 22.186], [7.555, 2.298, 18.374], [1.255, 9.463, 22.18], [1.646, 4.505, 17.701], [4.608, 0.716, 19.657], [10.385, 9.463, 23.655], [1.258, 2.462, 22.182], [2.696, 2.462, 23.711], [9.085, 5.746, 19.501], [2.972, 4.341, 13.47], [9.36, 3.255, 17.619], [8.684, 2.655, 19.96], [5.132, 9.458, 23.653], [9.094, 4.207, 23.283], [5.138, 2.458, 23.659], [5.14, 5.962, 23.659], [7.943, 9.459, 23.718], [2.372, 4.212, 21.896], [6.248, 6.064, 20.066], [9.351, 4.883, 13.589], [10.344, 4.208, 21.697], [2.19, 9.302, 18.45], [9.766, 1.621, 14.855], [1.527, 2.187, 16.398], [0.615, 4.966, 12.478], [2.759, 4.637, 15.568], [7.642, 5.179, 14.677], [7.364, 9.441, 18.033], [0.929, 8.338, 14.866], [6.916, 9.113, 16.208], [7.818, 0.467, 15.264], [10.329, 2.964, 16.114], [0.272, 6.964, 11.59], [0.853, 9.267, 19.977], [2.09, 6.012, 18.619], [5.523, 1.184, 17.929], [10.048, 1.0, 12.165], [4.916, 5.502, 15.558], [8.68, 6.598, 16.693], [2.342, 0.642, 15.661], [2.64, 6.8, 15.738], [4.265, 6.877, 12.278]]}, "structure_after_r2SCAN": {"cell_angstrom": [10.5, 10.5, 29.0], "elements": "Si Si O O O O Si Si O Si Si Si O O Si O O O O O Si Si Si O Si Si O O Si Si O Si O O O O O Si Si O O O O O O O O O O O Si O Si O O O Si O O O Si O O O O O O O O Si Si O O O O O Hf Hf Hf O O O Hf O O O O O Hf O Hf O Hf O O O O Hf O O Hf O Hf Hf Hf O O Hf Hf O Hf O O O O O Hf O O O O O Hf Hf Hf O Hf O Hf O O O O O O Hf O O O O O Hf O Hf O O O Dy O Ga Dy O Dy Ga Dy O Ga O O O O Ga O O", "tags": "11101110100010000010101010011111000100001110011001001010010111100110010111211111121212222121212112221222111211222212111221212112221111222222112111111111111111111111", "positions_angstrom": [[0.08, 10.323, 10.946], [8.33, 0.836, 9.248], [1.845, 5.715, 9.676], [2.651, 1.291, 7.278], [4.148, 1.068, 15.317], [8.402, 8.113, 18.65], [3.411, 8.15, 12.684], [8.625, 1.405, 6.168], [8.806, 5.819, 11.392], [2.862, 2.906, 7.208], [1.826, 6.92, 8.561], [10.411, 3.842, 6.119], [6.182, 5.996, 10.738], [6.499, 3.457, 7.442], [7.624, 4.631, 7.486], [4.256, 3.054, 6.287], [7.015, 5.874, 6.662], [8.949, 10.359, 5.746], [3.886, 8.686, 14.14], [7.37, 8.236, 5.62], [5.068, 1.926, 16.346], [3.783, 0.12, 7.315], [2.743, 4.339, 10.0], [3.461, 9.398, 6.284], [7.694, 6.068, 10.266], [7.291, 8.768, 8.826], [8.755, 1.414, 7.812], [7.548, 0.754, 12.961], [1.739, 3.788, 12.512], [8.347, 1.758, 12.062], [4.115, 3.172, 16.908], [5.009, 5.566, 11.717], [2.096, 7.242, 5.415], [6.136, 8.044, 7.936], [7.091, 1.838, 5.682], [5.673, 4.769, 12.948], [9.135, 4.276, 7.031], [0.604, 6.722, 5.902], [6.324, 7.329, 6.473], [3.176, 3.6, 8.667], [1.36, 0.008, 13.923], [10.258, 8.98, 11.656], [9.657, 0.042, 9.667], [7.843, 4.937, 9.05], [9.776, 2.42, 5.537], [7.775, 7.708, 9.948], [1.615, 0.115, 10.465], [1.421, 3.504, 6.702], [3.222, 7.095, 7.738], [8.016, 1.852, 10.462], [3.409, 7.758, 6.26], [8.639, 8.682, 7.867], [6.124, 5.492, 14.32], [4.869, 7.239, 5.751], [1.862, 7.712, 12.84], [10.0, 7.893, 5.637], [8.78, 8.806, 6.219], [3.558, 9.114, 11.332], [7.026, 10.352, 9.074], [8.698, 3.183, 12.633], [0.349, 1.201, 13.565], [6.239, 7.147, 14.293], [1.948, 3.334, 10.949], [5.224, 0.85, 7.091], [3.758, 9.966, 8.776], [1.272, 2.455, 13.28], [4.083, 4.721, 10.735], [0.204, 5.249, 5.282], [0.657, 6.54, 7.52], [2.737, 9.522, 10.008], [5.748, 2.313, 6.57], [1.724, 8.252, 9.499], [6.677, 4.204, 17.975], [3.781, 8.227, 17.514], [7.922, 2.404, 23.463], [8.213, 0.493, 17.49], [7.555, 6.069, 18.025], [5.147, 4.188, 19.343], [4.902, 7.691, 19.219], [3.794, 5.808, 18.932], [1.724, 9.678, 16.325], [2.672, 5.908, 23.456], [10.168, 7.547, 19.385], [10.363, 2.407, 23.405], [3.767, 2.679, 19.539], [7.924, 5.902, 23.458], [2.665, 9.408, 23.46], [10.317, 7.659, 21.449], [9.068, 7.656, 23.035], [9.723, 6.89, 13.718], [6.481, 9.404, 21.935], [1.068, 2.614, 19.672], [9.069, 0.653, 23.037], [2.881, 0.673, 18.196], [7.594, 4.15, 21.646], [5.957, 7.187, 17.496], [0.994, 5.866, 19.842], [3.815, 0.655, 23.036], [5.068, 0.654, 21.451], [7.597, 0.651, 21.649], [2.343, 2.601, 18.171], [5.068, 7.653, 21.448], [3.816, 7.656, 23.032], [3.818, 4.156, 23.037], [10.042, 3.901, 19.364], [6.57, 2.225, 15.821], [1.047, 7.476, 17.82], [1.232, 5.908, 21.929], [4.519, 7.502, 15.742], [0.163, 4.377, 14.928], [6.482, 5.902, 21.934], [7.596, 7.655, 21.647], [5.068, 4.154, 21.452], [10.319, 0.655, 21.45], [9.37, 9.199, 14.96], [10.364, 5.908, 23.402], [8.172, 7.633, 14.992], [3.636, 9.292, 19.748], [6.181, 2.329, 19.782], [2.346, 7.659, 21.641], [2.347, 0.658, 21.644], [6.134, 9.478, 19.358], [6.481, 2.401, 21.936], [7.567, 2.26, 18.168], [1.229, 9.408, 21.93], [1.609, 4.424, 17.502], [4.591, 0.652, 19.436], [10.36, 9.408, 23.405], [1.232, 2.407, 21.932], [2.67, 2.408, 23.461], [9.061, 5.701, 19.277], [2.971, 4.334, 13.333], [9.359, 3.22, 17.403], [8.684, 2.627, 19.746], [5.106, 9.404, 23.403], [9.069, 4.152, 23.033], [5.112, 2.404, 23.409], [5.114, 5.908, 23.408], [7.917, 9.404, 23.468], [2.346, 4.157, 21.646], [6.215, 6.006, 19.814], [9.355, 4.852, 13.51], [10.318, 4.153, 21.447], [2.175, 9.267, 18.256], [9.788, 1.564, 14.742], [1.595, 2.157, 16.192], [0.589, 4.908, 12.35], [2.807, 4.545, 15.444], [7.655, 5.096, 14.594], [7.344, 9.403, 17.854], [0.938, 8.27, 14.812], [6.904, 9.081, 16.017], [7.824, 0.436, 15.138], [10.394, 2.921, 15.954], [0.233, 6.949, 11.563], [0.814, 9.22, 19.736], [2.059, 5.99, 18.324], [5.517, 1.066, 17.69], [10.039, 1.0, 12.078], [4.941, 5.419, 15.435], [8.696, 6.598, 16.504], [2.41, 0.607, 15.448], [2.669, 6.701, 15.62], [4.253, 6.854, 12.261]]}, "notes_on_the_results": {"known_limit": "Where our DFT code holds a lanthanide's 4f shell in the core, it uses pslibrary's PAW files with an added f projector. That projector was set by agreement with VASP, so a repeat in VASP isn't wholly independent. "}, "run_times": ["melt and quench of 2 cells with the learned potential PET-MAD, 64 runs (164 atoms): 2,379 to 7,115 s each on 4 vCPUs (AMD EPYC, Intel Xeon).", "r²SCAN relaxation in our DFT code, 128 runs (164 atoms): 133 to 1,207 s each on 16 vCPUs (AMD EPYC, Intel Xeon).", "HSE06 single point in our DFT code, 4 runs (164 atoms): 446 to 975 s each on 16 vCPUs (AMD EPYC, Intel Xeon)."]}